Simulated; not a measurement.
{"molecule": "Sc(SH)2", "what": "How bis(sulfanyl)scandium ionises, takes up an electron and breaks into ions, in the gas", "formula": "H2S2Sc", "ligands": {"SH": "sulfanyl"}, "about": "Each species is calculated as one molecule in vacuum, in its lowest form found. Molecules are chosen to fill series, and some have never been made.", "series": ["The ions of M(SH)2, in the gas", "The ions of ScX2, in the gas", "The ions of Sc(SH)ₙ, in the gas", "Ions by the loss of SH from M(SH)2, in the gas", "Ions by the loss of X from ScX2, in the gas", "Ions by the loss of SH from Sc(SH)ₙ, in the gas"], "method": {"program": "PySCF 2.15.1, with density fitting. Our own code converges most of its orbitals, by direct minimisation, moves the atoms, and does some of its sums in a faster order.", "structures": "Relaxed in ωB97X-D3(BJ) and def2-TZVP (def2-SVP on C and H past 12 atoms), with core potentials beyond Kr, and with diffuse s and p functions for an anion. Differences of its forces gave the harmonic vibrations. Hirshfeld's charges and spins rest on spherical, spin-restricted Hartree–Fock atoms in their ground configurations, with fractional fillings.", "search": "A neutral's shapes, conformers and spins were searched with the learned potential OrbMol-v2, and then with DFT. Each ion was relaxed in its likely spins, first in def2-SVP, from the neutral's structure, from forms that the potential proposed and, with up to 8 atoms, from stretched and bent ones. It's the lowest form that any start reached, even if its bonds changed. Other isomers weren't searched for, and may lie lower.", "energies": "Differences of single points on those structures, with all electrons and scalar relativity (X2C), in x2c-TZVPPall with diffuse s, p and d functions (on H, x2c-TZVPall with a diffuse s). Each electronic state is the lowest found in ωB97X-D3(BJ), and the other methods start from it. Open shells are unrestricted, and so is a singlet where that was found to lower it. The main method is ωB97M-V, whose VV10 term is added after convergence, and B2GP-PLYP is a double hybrid. Each species has the spin that is lowest in ωB97M-V, unless all three other functionals put another lower. PBE0, and r²SCAN more so, tend to spread a hole or an extra electron too widely, which makes such ions too stable. An anion counts only if it holds its electron, in ωB97M-V and at its own structure, since the energy of one that doesn't depends on the basis.", "CCSD(T)": "On BHandHLYP's determinant of the same state, in x2c-QZVPPall with diffuse s to f functions (on H, x2c-TZVPPall with diffuse s and p). The empty orbitals are cut to the natural ones with fillings over about 10⁻⁴, and MP2 adds the rest. The valence is correlated, with the outer core of groups 1 to 12 and the filled d shell of groups 13 and 14. It isn't extrapolated to a complete basis.", "shared_terms": "Every method's value includes the same spin–orbit shift, from two-component X2C with Boettger's screening, in a split-valence basis, with 30% exact and 70% non-collinear Slater exchange, whose spin part is scaled where a transition metal's spin would otherwise change. In tests that scaling itself lowered a state by up to 0.14 eV (2% of an ionisation energy), and which states had it isn't recorded. The shift can also miss much of a degenerate level's lowering, which matters most in small radicals of heavy metals. Adiabatic values and thresholds are for 0 K, with the same unscaled zero-point energies. Vertical ones have none. An affinity is positive where the anion lies below the neutral.", "neutrals_whose_search_was_refined_in_PBE0-D3(BJ)_in_dft": ["Sc(SH)2", "SH"]}, "checks_against_measurements": ["On 24 measured vertical ionisation energies of transition metals' compounds (d⁰ and d¹⁰ halides and oxides, metallocenes and two carbonyls), ωB97M-V is off by a mean of 0.22 eV (2.3%), which passes the limit of 5% that was set beforehand, as do its trends. It had no case like this one, so this counts as unchecked.", "On 23 measured adiabatic ionisation energies of transition metals' compounds (small oxides, carbonyls, Cp compounds and three monofluorides), ωB97M-V is off by a mean of 0.22 eV (2.9%), which passes the limit of 5% that was set beforehand, as do its trends. It had no case like this one, so this counts as unchecked.", "On 36 measured adiabatic electron affinities of transition metals' compounds (mostly oxides and carbonyls, with only two halides), ωB97M-V is off by a mean of 0.20 eV (9.8%), which passes the limit of 12% that was set beforehand, as do its trends. It had no case like this one, so this counts as unchecked.", "On 14 measured vertical detachment energies (two thirds of them of metal halides' closed-shell anions), ωB97M-V is off by a mean of 0.13 eV (2.7%), but that is too few to judge. It gave no value for 1 more. Its mean signed error is -2.0%, and its largest is 0.22 eV. Its differences between related molecules are 17% off, and 5 of the 5 that are clearly not zero have the right sign. The other methods' mean errors are PBE0-D3(BJ) 11.1% on 14, r²SCAN-D4 15.0% on 14, B2GP-PLYP-D3(BJ) 5.4% on 14, CCSD(T) 1.2% on 14.", "On 16 measured thresholds of dissociative ionisation (of halomethanes, three hydrides and three carbonyls), ωB97M-V is off by a mean of 0.25 eV (2.1%), which passes the limit of 3% that was set beforehand, as do its trends. It had no case like this one, so this counts as unchecked.", "Vertical affinities and the other thresholds have no check of their own."], "check_of_the_search": "120 of these molecules, of up to 25 atoms, were drawn at random and calculated again from other starts, with twice the search. Of 63 main-group ones, 59 kept their ionisation energies and adiabatic affinity within 0.05 eV (about 0.5% of an ionisation energy), and in 1 a value changed by over 0.2 eV or only one search found the ion. Of 57 with a transition metal, 54 kept their ionisation energies and adiabatic affinity within 0.05 eV (about 0.5% of an ionisation energy), and in none a value changed by over 0.2 eV or only one search found the ion.", "check_in_a_second_code": "Psi4 1.11 repeated ωB97M-V's single points for 56 small molecules drawn at random, from its own first guess and with no search for the electronic state. Of 99 adiabatic ionisation energies and affinities, 88 agree within 0.02 eV (about 0.2% of an ionisation energy, or 1% of an affinity), and 9 differ by over 0.1 eV. In 8 of those Psi4's total energies are the higher, as they would be if it stopped in a higher state. The median difference is 0.3 meV. ", "doubts": ["Some of these results are doubtful; see the notes after them."], "ionisation": {"vertical_ionisation_energy": {"eV": {"ωB97M-V": 7.16, "PBE0-D3(BJ)": 7.11, "r²SCAN-D4": 7.01, "B2GP-PLYP-D3(BJ)": 7.08, "CCSD(T)": 7.11}, "agreement": "They agree on its sign, and span 0.15 eV (2% of ωB97M-V's).", "of_which_eV": {"spin–orbit": 0.0}}, "adiabatic_ionisation_energy": {"eV": {"ωB97M-V": 6.77, "PBE0-D3(BJ)": 6.68, "r²SCAN-D4": 6.55, "B2GP-PLYP-D3(BJ)": 6.67, "CCSD(T)": 6.71}, "agreement": "They agree on its sign, and span 0.22 eV (3% of ωB97M-V's).", "of_which_eV": {"zero-point": 0.03, "spin–orbit": 0.0}}, "the_ion's_relaxation_from_the_neutral's_structure_in_ωB97M-V_eV": -0.42, "the_orbital_that_is_emptied_in_ωB97M-V": {"percent_on": {"Sc 3d": 49, "Sc 4s": 31, "beyond the free atoms' filled and partly filled shells": 18}, "rms_radius_Å": 1.6, "without_that_electron_it_is_a": "singlet"}}, "attachment": {"vertical_electron_affinity": {"eV": {"ωB97M-V": 1.36, "PBE0-D3(BJ)": 1.25, "r²SCAN-D4": 1.24, "B2GP-PLYP-D3(BJ)": 1.38, "CCSD(T)": 1.53}, "agreement": "They agree on its sign, and span 0.29 eV (21% of ωB97M-V's).", "of_which_eV": {"spin–orbit": 0.0}}, "adiabatic_electron_affinity": {"eV": {"ωB97M-V": 1.46, "PBE0-D3(BJ)": 1.29, "r²SCAN-D4": 1.29, "B2GP-PLYP-D3(BJ)": 1.47, "CCSD(T)": 1.59}, "agreement": "They agree on its sign, and span 0.30 eV (21% of ωB97M-V's).", "of_which_eV": {"zero-point": 0.02, "spin–orbit": 0.0}}, "anion's_vertical_detachment_energy": {"eV": {"ωB97M-V": 1.47, "PBE0-D3(BJ)": 1.31, "r²SCAN-D4": 1.31, "B2GP-PLYP-D3(BJ)": 1.49, "CCSD(T)": 1.6}, "agreement": "They agree on its sign, and span 0.29 eV (20% of ωB97M-V's).", "of_which_eV": {"spin–orbit": 0.0}}, "the_ion's_relaxation_from_the_neutral's_structure_in_ωB97M-V_eV": -0.08, "the_extra_electron's_orbital_in_the_relaxed_anion_in_ωB97M-V": {"percent_on": {"Sc 4s": 49, "Sc 3d": 36, "beyond the free atoms' filled and partly filled shells": 9}, "rms_radius_Å": 2.1, "without_that_electron_it_is_a": "doublet"}}, "breaking": {"a_threshold_is": "The least energy that an electron has to bring, for two parts at rest in their lowest forms. An ion can appear later than that, since no barrier or rate of breaking is calculated, and attachment happens only at the molecule's resonances, which aren't calculated either. A negative threshold means that the step gives out energy. To break a bond into neutrals or an ion pair, an electron usually has to excite the molecule first, which can take several eV more than the energy given. Only the breaks that are listed were calculated, and another, such as one within a ligand or the loss of H2 or HX, may need less.", "breaks": [{"parts": [{"species": "Sc(SH)", "name": "(sulfanyl)scandium", "spins": {"Sc(SH)": "singlet", "Sc(SH)⁺": "doublet", "Sc(SH)⁻": "doublet"}, "in_ωB97M-V_eV": {"adiabatic ionisation energy": 6.33, "adiabatic electron affinity": 1.01}}, {"species": "SH", "name": "sulfanyl radical", "spins": {"SH": "doublet", "SH⁺": "triplet", "SH⁻": "singlet"}, "in_ωB97M-V_eV": {"adiabatic ionisation energy": 10.39, "adiabatic electron affinity": 2.27}}], "thresholds": [{"bond dissociation energy at 0 K": "Sc(SH)2 → Sc(SH) + SH", "eV": {"ωB97M-V": 3.74, "PBE0-D3(BJ)": 3.84, "r²SCAN-D4": 3.84, "B2GP-PLYP-D3(BJ)": 3.84, "CCSD(T)": 3.84}, "agreement": "They agree on its sign, and span 0.10 eV (3% of ωB97M-V's).", "of_which_eV": {"zero-point": -0.06, "spin–orbit": -0.03}}, {"dissociative ionisation": "e⁻ + Sc(SH)2 → Sc(SH)⁺ + SH + 2 e⁻", "eV": {"ωB97M-V": 10.06, "PBE0-D3(BJ)": 10.09, "r²SCAN-D4": 10.08, "B2GP-PLYP-D3(BJ)": 10.2, "CCSD(T)": 10.34}, "agreement": "They agree on its sign, and span 0.28 eV (3% of ωB97M-V's).", "of_which_eV": {"zero-point": -0.05, "spin–orbit": -0.03}, "dissociation_energy_of_Sc(SH)2⁺_into_these_in_ωB97M-V_eV": 3.29}, {"dissociative ionisation": "e⁻ + Sc(SH)2 → Sc(SH) + SH⁺ + 2 e⁻", "eV": {"ωB97M-V": 14.12, "PBE0-D3(BJ)": 14.19, "r²SCAN-D4": 14.22, "B2GP-PLYP-D3(BJ)": 14.13, "CCSD(T)": 14.18}, "agreement": "They agree on its sign, and span 0.10 eV (1% of ωB97M-V's).", "of_which_eV": {"zero-point": -0.07, "spin–orbit": 0.0}, "dissociation_energy_of_Sc(SH)2⁺_into_these_in_ωB97M-V_eV": 7.35}, {"dissociative attachment": "e⁻ + Sc(SH)2 → Sc(SH)⁻ + SH", "eV": {"ωB97M-V": 2.72, "PBE0-D3(BJ)": 2.79, "r²SCAN-D4": 2.89, "B2GP-PLYP-D3(BJ)": 2.81, "CCSD(T)": 2.71}, "agreement": "They agree on its sign, and span 0.18 eV (7% of ωB97M-V's).", "of_which_eV": {"zero-point": -0.06, "spin–orbit": -0.03}, "dissociation_energy_of_Sc(SH)2⁻_into_these_in_ωB97M-V_eV": 4.18}, {"dissociative attachment": "e⁻ + Sc(SH)2 → Sc(SH) + SH⁻", "eV": {"ωB97M-V": 1.47, "PBE0-D3(BJ)": 1.65, "r²SCAN-D4": 1.64, "B2GP-PLYP-D3(BJ)": 1.67, "CCSD(T)": 1.59}, "agreement": "They agree on its sign, and span 0.20 eV (14% of ωB97M-V's).", "of_which_eV": {"zero-point": -0.06, "spin–orbit": 0.0}, "dissociation_energy_of_Sc(SH)2⁻_into_these_in_ωB97M-V_eV": 2.93}, {"ion pair": "e⁻ + Sc(SH)2 → Sc(SH)⁺ + SH⁻ + e⁻", "eV": {"ωB97M-V": 7.8, "PBE0-D3(BJ)": 7.9, "r²SCAN-D4": 7.88, "B2GP-PLYP-D3(BJ)": 8.02, "CCSD(T)": 8.09}, "agreement": "They agree on its sign, and span 0.29 eV (4% of ωB97M-V's).", "of_which_eV": {"zero-point": -0.05, "spin–orbit": 0.0}}]}], "notes": ["In ωB97M-V the lowest dissociative ionisation here is e⁻ + Sc(SH)2 → Sc(SH)⁺ + SH + 2 e⁻, at 10.06 eV. It's the lowest in the other methods too.", "In ωB97M-V the lowest dissociative attachment here is e⁻ + Sc(SH)2 → Sc(SH) + SH⁻, at 1.47 eV. It's the lowest in the other methods too."]}, "structures": [{"species": "Sc(SH)2", "spin": "doublet", "⟨S²⟩_in_ωB97M-V": 0.75, "in_ωB97X-D3(BJ)": {"parts": [{"part": "Sc", "count": 1, "Hirshfeld_charge_e": 0.53, "Hirshfeld_spin": 0.94}, {"part": "SH", "count": 2, "distances_Å": {"Sc–S": 2.393}, "Hirshfeld_charge_e": -0.26, "Hirshfeld_spin": 0.03}], "angles_degrees": {"S–Sc–S": [146]}, "zero_point_energy_eV": 0.445, "harmonic_wavenumbers_cm⁻¹": "43 79 203 267 337 476 480 2651 2652", "atoms_Å": "Sc 0.000 0.000 0.000; S 2.377 -0.047 0.275; H 2.131 -0.885 1.308; S -1.880 1.242 -0.808; H -2.592 0.549 0.109"}}, {"species": "Sc(SH)2⁺", "spin": "singlet", "spins_relaxed": ["singlet", "triplet"], "starts_relaxed": {"by the learned potential": 26, "by DFT": 7}, "in_ωB97X-D3(BJ)": {"parts": [{"part": "Sc", "count": 1, "Hirshfeld_charge_e": 1.02}, {"part": "SH", "count": 2, "distances_Å": {"Sc–S": 2.287}, "Hirshfeld_charge_e": -0.02}], "angles_degrees": {"S–Sc–S": [110]}, "zero_point_energy_eV": 0.472, "harmonic_wavenumbers_cm⁻¹": "106 122 194 385 402 496 522 2688 2697", "atoms_Å": "Sc 0.000 0.000 0.000; S -2.214 0.352 -0.452; H -2.284 1.369 0.432; S 0.775 -1.716 -1.279; H -0.450 -1.854 -1.825"}}, {"species": "Sc(SH)2⁻", "spin": "singlet", "spins_relaxed": ["singlet", "triplet"], "electronic_energies_of_other_low_spins_over_this_one_eV": {"triplet": {"ωB97M-V": 0.48, "PBE0-D3(BJ)": 0.2, "r²SCAN-D4": 0.16, "B2GP-PLYP-D3(BJ)": 0.51}}, "starts_relaxed": {"by the learned potential": 44, "by DFT": 10}, "in_ωB97X-D3(BJ)": {"parts": [{"part": "Sc", "count": 1, "Hirshfeld_charge_e": -0.15}, {"part": "SH", "count": 2, "distances_Å": {"Sc–S": 2.41}, "Hirshfeld_charge_e": -0.42}], "angles_degrees": {"S–Sc–S": [162]}, "zero_point_energy_eV": 0.429, "harmonic_wavenumbers_cm⁻¹": "67 72 149 235 329 520 550 2497 2498", "atoms_Å": "Sc 0.000 0.000 0.000; S 2.323 -0.543 0.338; H 1.662 -1.282 1.276; S -2.020 0.975 -0.878; H -2.444 0.180 0.149"}}], "notes_on_the_results": {"doubts": ["The methods disagree on the spin of Sc(SH): the triplet is lower in PBE0-D3(BJ) and r²SCAN-D4, by up to 0.03 eV. The relaxed Sc(SH) is taken as the singlet in every method.", "In ωB97M-V, Sc(SH) is a mixture of spins (⟨S²⟩ is 0.35, against 0.00 for a pure singlet), and no energy is corrected for that."]}, "run_times": ["ωB97X-D3(BJ) relaxations of a neutral species, with its vibrations, and its single points in four functionals and with spin–orbit coupling, and its ions at that structure, its Hartree–Fock orbitals and its dipole in small fields, in PySCF, 3 runs (2 to 5 atoms): 40 to 440 s each on 4 vCPUs (AMD EPYC).", "CCSD(T) in a quadruple-zeta basis, in PySCF, 3 runs (5 atoms): 55 to 331 s each on 8 vCPUs (AMD EPYC).", "search over the ions' shapes, conformers and spins, with the learned potential OrbMol-v2, 2 runs (3 to 5 atoms): 14 to 31 s each on 4 vCPUs (AMD EPYC).", "ωB97X-D3(BJ) relaxations of a cation, with its vibrations, and its single points in four functionals and with spin–orbit coupling, in PySCF, 3 runs (2 to 5 atoms): 25 to 263 s each on 4 vCPUs (AMD EPYC).", "ωB97X-D3(BJ) relaxations of an anion, with its vibrations, and its single points in four functionals and with spin–orbit coupling, in PySCF, 3 runs (2 to 5 atoms): 28 to 617 s each on 4 vCPUs (AMD EPYC).", "search over shapes, conformers and spins, with the learned potential OrbMol-v2 (3 atoms): 13 s on 4 vCPUs (AMD EPYC).", "CCSD(T) in a quadruple-zeta basis, in PySCF, 6 runs (2 to 3 atoms): 8 to 223 s each on 4 vCPUs (AMD EPYC)."]}